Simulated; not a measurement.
{"formula": "PtTe2F", "space_group": "C2/m", "property": "dielectric response", "method": {"name": "r²SCAN perturbation theory for the field, and r²SCAN+rVV10 finite displacements for the vibrations, at 0 K", "program": "dft"}, "notes": ["In our tests on crystals that have gaps under 1.5 eV and no Pb or Bi, the electronic permittivity was up to 40% off.", "The indices and the reflectance, at normal incidence, hold well below the gap and above the vibrations, and the polarisability is by Clausius and Mossotti's relation. A single permittivity is a mean over directions, and the single index and the reflectance follow from the mean electronic permittivity. The principal indices are listed lowest first, and the birefringence is their spread.", "Tensors have x along a and y in the plane of a and b, and a Born tensor is that of the atom at its site's listed position, with a row for each direction of the field. An element's sites are numbered in the structure's order.", "The listed frequencies are harmonic, at Γ and transverse, with each degenerate set given once. Stability away from Γ wasn't calculated.", "The remaining notes are on the crystal's structure and ground state.", "The ground state's two gaps alone don't show whether spin–orbit coupling has inverted the bands.", "Without spin–orbit coupling, a narrow gap in r²SCAN+rVV10 of a compound of Sb, Te, Hg or Tl can be too wide as well as too narrow.", "With spin–orbit coupling a gap in r²SCAN+rVV10 is usually too narrow, unless the bands are inverted, so it needn't be nearer the real one than the gap without."], "caution": "Some of these results are doubtful; see the notes after them.", "values": {"static_permittivity": 23.8, "electronic_permittivity": 17.3, "ionic_permittivity": 6.54, "refractive_index": 4.15, "principal_refractive_indices": [2.928, 4.201, 5.056], "birefringence": 2.128, "reflectance_below_the_gap": 0.375, "electronic_polarisability_Å3_per_formula_unit": 18.2, "static_permittivity_tensor": [[15.1, 0, -0.7], [0, 22.0, 0], [-0.7, 0, 34.3]], "electronic_permittivity_tensor": [[9.16, 0, -3.1], [0, 17.7, 0], [-3.1, 0, 25.0]], "born_charges_e": [{"site": "Pt1", "mean": -0.51, "tensor": [[-0.26, 0, 0.2], [0, -0.51, 0], [0.35, 0, -0.75]]}, {"site": "Pt2", "mean": -0.41, "tensor": [[0.24, 0, -0.51], [0, 1.11, 0], [0.66, 0, -2.6]]}, {"site": "Te1", "mean": 0.32, "tensor": [[0.4, 0, -0.03], [0, 0.34, 0], [-0.31, 0, 0.22]]}, {"site": "Te2", "mean": 2.8, "tensor": [[2.22, 0, 1.76], [0, 0.91, 0], [0.93, 0, 5.26]]}, {"site": "F", "mean": -2.66, "tensor": [[-2.62, 0, -1.57], [0, -1.54, 0], [-1.12, 0, -3.81]]}], "infrared_active_frequencies_cm-1": [43, 46, 105, 120, 142, 157, 165, 182, 186, 191, 196, 343], "permittivity_that_each_adds": [0.29, 0.4, 0.88, 0.74, 0.85, 0.51, 0.14, 0.03, 0.02, 0.17, 0.47, 2.04], "other_optical_frequencies_cm-1": [102, 123, 131, 136, 154, 154, 162, 175, 383], "highest_polar_longitudinal_frequency_cm-1": 420}, "structure": {"cell": {"a": 13.099, "b": 3.953, "c": 7.164, "beta": 103.14}, "sites": [["Pt", "2a", 0, 0, 0], ["Pt", "2d", 0, 0.5, 0.5], ["Te", "4i", 0.1018, 0, 0.3736], ["Te", "4i", 0.3902, 0, 0.1065], ["F", "4i", 0.2744, 0, 0.8606]], "relaxed_in": "r²SCAN+rVV10", "starting_structure": "a calculated one from the Alexandria database"}, "ground_state": {"method": "r²SCAN+rVV10", "program": "dft", "energy_above_hull_meV_per_atom": 94, "magnetic_order": "none"}, "notes_on_the_results": {"notes": ["Light that passes straight through the layers has indices of 4.201 and 5.047, which differ by 0.845. The least direct gap is only 0.35 eV in r²SCAN+rVV10, whose gaps are usually too narrow, so the electronic permittivity and the figures that grow with it may be too large. In our tests r²SCAN's ε∞ was 7% above measurement in GaAs, but 29% in Cu₂O, whose band edge has d states.", "For a field straight across the layers the static permittivity is 15.8. Of the 6.54 that the ions add to the mean permittivity, 2.04 comes from the vibration at 343 cm⁻¹ (kinetic energy 88% F and 11% Te), 0.88 from that at 105 cm⁻¹ (44% Pt, 30% Te and 26% F) and 0.85 from that at 142 cm⁻¹ (81% F and 19% Pt). The lowest vibration that adds 0.1 or more is at 43 cm⁻¹ (52% Pt and 46% Te), and adds 0.29. The polar vibrations' mean frequency, weighted by what each adds and taken over inverse squares, is 106 cm⁻¹.", "The lowest optical vibration's kinetic energy is 52% Pt and 46% Te, and the highest one's 89% F and 11% Te.", "Spin–orbit coupling more than halves the gap in r²SCAN+rVV10, so these values, which leave it out, may be far off.", "The structure's symmetry forbids piezoelectricity."], "on_the_method": {"known_error": "In our tests against measurements, in r²SCAN, electronic permittivities over 5, in transition metals' compounds, were typically 16% too high (12 crystals), and static ones from 20 to 40 were 16% off (20, mostly measured at room temperature)."}}, "run_times": {"this_property": ["r²SCAN+rVV10 finite-difference Γ-point phonons with their ground state (8 atoms, 225 k-points): 2.6 min on 16 vCPUs (Intel Xeon).", "r²SCAN DFPT permittivity and Born charges with their ground state (8 atoms, 225 k-points, 675-point k-mesh for the density and further k-points of its own for the field's response): 3.7 min on 16 vCPUs (Intel Xeon).", "Together these used 1.7 vCPU-hours."]}}